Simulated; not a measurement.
{"film": "amorphous In–Ga oxide (In:Ga = 2:1)", "defect": "one H in an oxygen vacancy", "method": "Plane-wave PAW DFT in VASP 6.6.1, with the potentials In_d, Ga_d_GW, Zn, O and H, at 450 eV, in a periodic amorphous cell of about 72 metal atoms, made self-consistent at the one k-point (¼, ¼, ¼). Each run begins with a rough one in PBEsol, which in a charged cell gives a BRMIX warning, as it starts from neutral atoms. Every run is a single point at a structure that r²SCAN relaxed in our DFT code, in a cell that a learned potential had quenched. A defect's structure is a minimum from a search about one site. It needn't be the lowest there, nor its charge the stable one. The cell has one defect for about 100 O, and a uniform background cancels any charge. Its O are matched to the perfect film's by the least movement, which also names any vacant site, and a distance from the defect is from the nearest of that site and its H. r²SCAN and LAK are meta-GGAs, and HSE06 is a screened hybrid. A quadrupole coupling, as NMR sees it, is C_Q = eQV_zz/h, where V_zz is the largest principal value in size of the electric field gradient at the nucleus, with the atoms at rest and no spin. η is that tensor's asymmetry, from 0 to 1, and near 1 the sign of C_Q means little. Q is 2.85783 for ²H, −25.58 for ¹⁷O, 772 for ¹¹⁵In, 107 for ⁷¹Ga and 122 for ⁶⁷Zn, in mb (Pyykkö, Mol. Phys. 116, 1328, 2018), the last good to 8%. The cores are frozen, so their polarisation is left out. The atoms described are any H, any hydroxyl's O, the nearest metal to any H on metal and, where electrons are trapped, the nearby metal or pair of metals whose spheres gain most s electrons in r²SCAN. Beside an H, those must also match the metals that hold the electrons in our DFT code. If that leaves no O or no metal, the most changed one is added, which is that within 4 Å whose 1s level the defect moves most, up or down. In, Ga and Zn count as bonded to O within 2.65, 2.35 and 2.5 Å, and to H within 2.45, 2.2 and 2.25, and H to O within 1.3.", "film's_making": "The film is modelled by 8 cubic, periodic and stoichiometric cells of 180 atoms, with no surface and no hydrogen of their own. A learned potential cooled each from a melt, at 10 K/ps from 1,900 to 700 K, at no pressure. r²SCAN relaxed the cells to zero pressure, though a cube keeps a shear stress of about 1 GPa, and aged them: it put a vacancy (neutral, and +2) or a proton at each O, or a hydride beside each metal atom, relaxed, undid that and relaxed again, and kept any form that was over 0.04 eV lower with no O–O or metal–metal bond. A wider search can still find lower ones. A sputtered or ALD film isn't made so, and its structure may differ.", "known_errors": "Against PySCF's r²SCAN with all electrons in 11 small molecules, the gradients at In, Ga and Zn were on average 10 to 12% too small with the usual potentials, and 2 to 4% with semicore ones, which free the next s and p shells. With either they were about 4% too small at O, and 3% too large at H. In four cells of amorphous InGaZnO₄, semicore potentials raised In's by 10%, Ga's by 9% and Zn's by 4%. No value here is corrected for that. In five defects' cells with the usual potentials, a cutoff of 600 eV or four k-points moved an element's in r²SCAN by under 1% on average. No larger cell was tried, and no second code has repeated a film.", "lab_check": "Against seven measured couplings of Zn, Ga and O in crystalline oxides and hydroxides, r²SCAN's median miss was 20%, which misses our bar of 15%, LAK's 20% and HSE06's 18%. r²SCAN's were 20 to 26% too small at three Ga, 43% at the one Zn, and up to 17% too large at three O. With semicore potentials, which we tried afterwards, its median miss was 18%. We found none at In or H, or in a film.", "series": "Quadrupole couplings: single H atoms in oxygen vacancies in amorphous In–Ga oxide (In:Ga = 2:1)", "cell": {"name": "cell 1, site 125", "atoms_with_no_defect": "In48 Ga24 O108", "side_Å": 13.25, "film's_density_g/cm³": 6.44}, "charge": "+1", "hydrogen_is": "H on metal", "metals_about_the_vacant_site_in_the_perfect_film": "InGa2", "atoms_within_4_Å_of_the_defect_or_described_below,_by_their_numbers_in_this_cell,_xyz_in_Å": "the vacant site: -4.13 -0.59 1.28; H 179: 0.00 0.00 0.00; O 118: -2.99 -0.03 0.44; Ga 62: -0.61 0.46 -1.54; In 42: 1.69 -0.82 0.71; Ga 67: -2.61 0.37 2.28; O 114: -0.60 2.25 -0.85; Ga 54: -2.82 -1.56 -0.64; O 172: 0.37 -2.52 0.31; O 168: -1.30 -1.42 -1.80; In 21: 6.50 -0.62 0.81; O 82: 2.60 0.77 -0.29; O 110: 0.96 0.14 -2.55; O 105: -6.03 -2.55 1.01; O 173: -5.87 1.10 -0.07; O 145: -4.26 1.93 2.50; O 162: -1.19 -0.91 2.42; O 93: -3.43 -0.05 4.02; O 98: -2.60 -2.97 0.50; In 35: -0.27 2.71 1.19; Ga 57: -1.07 -2.46 1.45; O 91: 1.34 1.80 2.11; In 45: -3.88 1.11 -1.28; O 141: 6.54 0.61 2.64; O 123: -4.06 -1.00 -1.90; Ga 66: -5.29 2.40 1.09; In 13: 0.61 -2.73 -1.77; Ga 48: 2.35 1.26 -2.04; O 107: -3.68 -3.29 3.28; O 75: 2.72 -2.01 -0.91; O 125: 1.89 -1.18 2.71; O 74: -1.59 1.87 2.60; O 177: -2.07 0.94 -2.78; O 94: -6.13 -1.94 3.96; O 178: -3.85 2.77 -0.02; In 15: -5.37 1.33 4.18; In 29: -4.19 -1.88 4.77; In 28: -5.87 -3.70 2.88; In 20: 0.31 -0.64 3.91; In 41: 3.00 2.48 0.82", "nuclei": [{"nucleus": "²H of atom 179", "is": "an H on metal", "neighbours_(and_how_many_O_each_metal_has)": "Ga at 1.72 Å (4 O), In at 2.01 Å (4 O); nearest O at 2.48 and 2.56 Å", "C_Q_MHz": {"r²SCAN": 0.058, "LAK": 0.06, "HSE06": 0.061}, "η": {"r²SCAN": 0.17, "LAK": 0.17, "HSE06": 0.18}}, {"nucleus": "¹⁷O of atom 168", "is": "the most changed O within 4 Å", "neighbours_(and_how_many_O_each_metal_has)": "Ga at 1.92 Å (4 O), Ga at 2.02 Å (4 O), In at 2.32 Å (6 O), In at 2.41 Å (7 O)", "from_the_defect_Å": 2.63, "in_the_perfect_film": "Ga at 1.94 Å (5 O), In at 2.14 Å (6 O), In at 2.14 Å (6 O)", "moved_from_there_Å": 0.39, "in_the_perfect_film_in_r²SCAN": {"C_Q_MHz": 4.08, "η": 0.52}, "C_Q_MHz": {"r²SCAN": 2.74, "LAK": 2.69, "HSE06": 2.73}, "η": {"r²SCAN": 0.85, "LAK": 0.81, "HSE06": 0.91}}, {"nucleus": "⁷¹Ga of atom 62", "is": "the nearest metal to an H on metal", "neighbours": "O at 1.90, 1.91, 1.97 and 2.02 Å; H at 1.72 Å; nearest metal Ga at 3.11 Å", "from_the_defect_Å": 1.72, "in_the_perfect_film": "O at 1.92, 1.93, 1.94, 1.95 and 1.97 Å; nearest metal In at 3.09 Å", "moved_from_there_Å": 0.25, "in_the_perfect_film_in_r²SCAN": {"C_Q_MHz": 21.2, "η": 0.32}, "C_Q_MHz": {"r²SCAN": 13.4, "LAK": 13.7, "HSE06": 13.8}, "η": {"r²SCAN": 0.15, "LAK": 0.13, "HSE06": 0.2}}], "other_atoms_within_4_Å": {"columns": "the atom (and its neighbours), its distance from the defect in Å, C_Q in MHz in the perfect film in r²SCAN, the same here in r²SCAN, LAK and HSE06, and η here in r²SCAN", "rows": ["O 118 (InGa2) 1.53 2.57 -5.00 -4.75 -5.18 0.94", "In 42 (4 O and 1 H, was 6 O) 2.01 228 268 265 284 0.90", "Ga 67 (5 O) 2.06 -22.1 -9.6 -9.7 -10.1 0.94", "O 114 (In2Ga) 2.47 5.43 4.66 4.33 4.91 0.44", "Ga 54 (4 O) 2.51 -15.8 -19.0 -19.0 -19.9 0.85", "O 172 (In2Ga) 2.56 5.23 4.80 4.53 4.98 0.72", "In 21 (5 O) 2.66 -219 192 187 201 0.73", "O 82 (In2Ga) 2.73 5.51 5.04 4.69 5.27 0.53", "O 110 (InGa2) 2.73 3.87 4.53 4.26 4.75 0.44", "O 105 (In2Ga) 2.74 6.17 5.73 5.31 5.98 0.13", "O 173 (In3Ga) 2.78 2.92 2.62 2.47 2.68 0.59", "O 145 (In2Ga2) 2.80 2.15 -1.55 -1.47 -1.63 0.52", "O 162 (InGa2) 2.85 5.81 5.64 5.24 5.87 0.18", "O 93 (In3Ga) 2.89 2.55 3.39 3.24 3.49 0.82", "O 98 (InGa2) 2.93 6.67 6.91 6.51 7.10 0.15", "In 35 (5 O) 2.97 264 264 260 276 0.37", "Ga 57 (4 O) 3.05 -8.9 -7.5 -7.6 -7.6 0.56", "O 91 (In3) 3.08 -2.99 -2.29 -2.12 -2.44 0.82", "In 45 (6 O) 3.08 278 271 268 284 0.37", "O 141 (In2Ga) 3.16 5.34 4.84 4.53 5.07 0.24", "O 123 (In3Ga) 3.20 -3.26 -3.00 -2.88 -3.05 0.51", "Ga 66 (4 O) 3.22 18.0 15.1 15.3 15.5 0.99", "In 13 (6 O) 3.32 190 -227 -225 -240 0.38", "Ga 48 (4 O) 3.36 19.3 17.2 17.2 17.8 0.95", "O 107 (In2Ga) 3.39 5.81 5.40 5.03 5.61 0.52", "O 75 (In3Ga) 3.51 -2.63 3.27 3.06 3.40 0.60", "O 125 (In3) 3.51 5.52 6.04 5.62 6.37 0.61", "O 74 (In2Ga) 3.58 4.57 4.11 3.82 4.30 0.29", "O 177 (In3Ga) 3.59 -1.36 -1.97 -1.83 -2.09 0.61", "O 94 (In3) 3.61 4.55 4.32 3.96 4.55 0.62", "O 178 (In2Ga) 3.61 5.54 5.93 5.55 6.17 0.19", "In 15 (6 O) 3.70 -150 -124 -124 -130 0.81", "In 29 (6 O, was 5 O) 3.72 -209 -190 -190 -201 0.44", "In 28 (5 O) 3.91 -196 213 210 226 0.77", "In 20 (5 O, was 4 O) 3.97 -376 -339 -338 -359 0.51", "In 41 (6 O) 3.98 92 124 122 130 0.54"]}, "run_times": ["r²SCAN ground state, with core levels and field gradients, in VASP, 2 runs (180 atoms): 805 to 1,201 s each on 16 vCPUs (AMD EPYC, Intel Xeon).", "LAK ground state, with core levels and field gradients, in VASP (180 atoms): 1,230 s on 16 vCPUs (AMD EPYC).", "HSE06 ground state, with core levels and field gradients, in VASP (180 atoms): 2,879 s on 16 vCPUs (Intel Xeon)."]}